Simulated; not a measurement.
{"series": "A molecule breaks one of a surface atom's bonds (the etchant: HCl; the proton's relay: none; the surface: Si(111), with one H on each top Si atom; the site: 1; the bond: to *Si (a back bond); the atom's bonds to the solid: 1; the added atom: Si)", "what_changes": "the atom's end groups", "about": "These values are gathered from the members' own records, and the series may have further members that aren't given here. A pair of members is compared in the methods that have both. The methods disagree on it if two put it in opposite orders, each by more than any stated margin, and it's otherwise too close to tell if one is within that margin. Signs are counted likewise. A percentage is null where the mean size is within the margin. Agreement between methods doesn't show that they're right.", "quantities": [{"quantity": "the barrier from the lowest earlier minimum on the surface to the saddle, in eV", "methods_and_checks": ["Plane-wave PAW DFT on slabs in the DFT code, with no zero-point terms. A learned potential proposed the structures, r²SCAN+rVV10 converged them, and any other method is a single point on those. Where 17 saddles from the same search were set against experiments, mostly for small molecules on silicon and metals, r²SCAN+rVV10's energy from the gas was off by 0.38 eV on average (70% of their mean size), and too low in 16. Against seven measured activation energies of eliminations from silanes, halodisilanes and germanes in the gas, r²SCAN+rVV10 with zero-point terms was off by 0.18 eV on average (8%), and missed our mark on the changes between like reactions (0.28 eV off, or about 100% of their mean size). On those molecules ωB97M-V (7%) and CCSD(T) (5%) met our marks. The highest step of one atom's removal didn't predict the measured activation energies of eight whole etches of Si and SiO₂, and missed our mark. Three of those, all by halogens or their atoms, had a stage for which no path to a stable product was found, and the other five were off by 0.8 eV on average (about 80%). RPBE has no dispersion term, so can put a state that dispersion binds, as it does a large adsorbed molecule, far too high. The methods' agreement is therefore also counted without it. A value “on a cluster” is a hybrid's on the slab, corrected to the named method on a cluster that is cut from it, and so isn't independent of that hybrid's."], "members": [{"member": "Cl₃", "r²SCAN+rVV10": 2.11, "CCSD(T) on a cluster": 2.47, "HSE06-D3(BJ)": 2.25, "rev-vdW-DF2": 2.03, "RPBE": 2.25, "ωB97M-V": 2.41}, {"member": "H₂F", "r²SCAN+rVV10": 1.2, "CCSD(T) on a cluster": 1.54, "HSE06-D3(BJ)": 1.34, "rev-vdW-DF2": 1.19, "RPBE": 1.49, "ωB97M-V": 1.44}, {"member": "H₃", "r²SCAN+rVV10": 1.35, "CCSD(T) on a cluster": 1.64, "HSE06-D3(BJ)": 1.42, "rev-vdW-DF2": 1.31, "RPBE": 1.59, "ωB97M-V": 1.55}], "agreement": {"margin": 0.03, "all methods but CCSD(T) on a cluster and RPBE": {"on_each_member's_sign": {"agree": 3, "disagree": 0}, "on_each_pair's_order": {"agree": 3, "disagree": 0}}, "all methods": {"on_each_member's_sign": {"agree": 3, "disagree": 0}, "on_each_pair's_order": {"agree": 3, "disagree": 0}}, "HSE06-D3(BJ) against r²SCAN+rVV10": {"on_each_member's_sign": {"agree": 3, "disagree": 0}, "on_each_pair's_order": {"agree": 3, "disagree": 0}, "mean_difference": 0.117, "mean_absolute_difference_as_percent_of_the_mean_size": 7.5, "mean_absolute_difference_in_changes_between_members_as_percent_of_their_mean_size": 7.7}, "rev-vdW-DF2 against r²SCAN+rVV10": {"on_each_member's_sign": {"agree": 3, "disagree": 0}, "on_each_pair's_order": {"agree": 3, "disagree": 0}, "mean_difference": -0.0433, "mean_absolute_difference_as_percent_of_the_mean_size": 2.8, "mean_absolute_difference_in_changes_between_members_as_percent_of_their_mean_size": 7.7}, "ωB97M-V against r²SCAN+rVV10": {"on_each_member's_sign": {"agree": 3, "disagree": 0}, "on_each_pair's_order": {"agree": 3, "disagree": 0}, "mean_difference": 0.247, "mean_absolute_difference_as_percent_of_the_mean_size": 15.9, "mean_absolute_difference_in_changes_between_members_as_percent_of_their_mean_size": 11.0}, "CCSD(T) on a cluster against r²SCAN+rVV10": {"on_each_member's_sign": {"agree": 3, "disagree": 0}, "on_each_pair's_order": {"agree": 3, "disagree": 0}, "mean_difference": 0.33, "mean_absolute_difference_as_percent_of_the_mean_size": 21.2, "mean_absolute_difference_in_changes_between_members_as_percent_of_their_mean_size": 7.7}, "RPBE against r²SCAN+rVV10": {"on_each_member's_sign": {"agree": 3, "disagree": 0}, "on_each_pair's_order": {"agree": 3, "disagree": 0}, "mean_difference": 0.223, "mean_absolute_difference_as_percent_of_the_mean_size": 14.4, "mean_absolute_difference_in_changes_between_members_as_percent_of_their_mean_size": 16.5}}}, {"quantity": "the largest rise on the whole way from the reactants to the products, any desorption included, in eV", "methods_and_checks": ["Plane-wave PAW DFT on slabs in the DFT code, with no zero-point terms. A learned potential proposed the structures, r²SCAN+rVV10 converged them, and any other method is a single point on those. Where 17 saddles from the same search were set against experiments, mostly for small molecules on silicon and metals, r²SCAN+rVV10's energy from the gas was off by 0.38 eV on average (70% of their mean size), and too low in 16. Against seven measured activation energies of eliminations from silanes, halodisilanes and germanes in the gas, r²SCAN+rVV10 with zero-point terms was off by 0.18 eV on average (8%), and missed our mark on the changes between like reactions (0.28 eV off, or about 100% of their mean size). On those molecules ωB97M-V (7%) and CCSD(T) (5%) met our marks. The highest step of one atom's removal didn't predict the measured activation energies of eight whole etches of Si and SiO₂, and missed our mark. Three of those, all by halogens or their atoms, had a stage for which no path to a stable product was found, and the other five were off by 0.8 eV on average (about 80%). RPBE has no dispersion term, so can put a state that dispersion binds, as it does a large adsorbed molecule, far too high. The methods' agreement is therefore also counted without it. A value “on a cluster” is a hybrid's on the slab, corrected to the named method on a cluster that is cut from it, and so isn't independent of that hybrid's."], "members": [{"member": "Cl₃", "r²SCAN+rVV10": 2.11, "CCSD(T) on a cluster": 2.47, "HSE06-D3(BJ)": 2.25, "rev-vdW-DF2": 2.03, "RPBE": 2.31, "ωB97M-V": 2.41}, {"member": "H₂F", "r²SCAN+rVV10": 1.2, "CCSD(T) on a cluster": 1.54, "HSE06-D3(BJ)": 1.34, "rev-vdW-DF2": 1.19, "RPBE": 1.49, "ωB97M-V": 1.44}, {"member": "H₃", "r²SCAN+rVV10": 1.35, "CCSD(T) on a cluster": 1.64, "HSE06-D3(BJ)": 1.42, "rev-vdW-DF2": 1.31, "RPBE": 1.65, "ωB97M-V": 1.55}], "agreement": {"margin": 0.03, "all methods but CCSD(T) on a cluster and RPBE": {"on_each_member's_sign": {"agree": 3, "disagree": 0}, "on_each_pair's_order": {"agree": 3, "disagree": 0}}, "all methods": {"on_each_member's_sign": {"agree": 3, "disagree": 0}, "on_each_pair's_order": {"agree": 3, "disagree": 0}}, "HSE06-D3(BJ) against r²SCAN+rVV10": {"on_each_member's_sign": {"agree": 3, "disagree": 0}, "on_each_pair's_order": {"agree": 3, "disagree": 0}, "mean_difference": 0.117, "mean_absolute_difference_as_percent_of_the_mean_size": 7.5, "mean_absolute_difference_in_changes_between_members_as_percent_of_their_mean_size": 7.7}, "rev-vdW-DF2 against r²SCAN+rVV10": {"on_each_member's_sign": {"agree": 3, "disagree": 0}, "on_each_pair's_order": {"agree": 3, "disagree": 0}, "mean_difference": -0.0433, "mean_absolute_difference_as_percent_of_the_mean_size": 2.8, "mean_absolute_difference_in_changes_between_members_as_percent_of_their_mean_size": 7.7}, "ωB97M-V against r²SCAN+rVV10": {"on_each_member's_sign": {"agree": 3, "disagree": 0}, "on_each_pair's_order": {"agree": 3, "disagree": 0}, "mean_difference": 0.247, "mean_absolute_difference_as_percent_of_the_mean_size": 15.9, "mean_absolute_difference_in_changes_between_members_as_percent_of_their_mean_size": 11.0}, "CCSD(T) on a cluster against r²SCAN+rVV10": {"on_each_member's_sign": {"agree": 3, "disagree": 0}, "on_each_pair's_order": {"agree": 3, "disagree": 0}, "mean_difference": 0.33, "mean_absolute_difference_as_percent_of_the_mean_size": 21.2, "mean_absolute_difference_in_changes_between_members_as_percent_of_their_mean_size": 7.7}, "RPBE against r²SCAN+rVV10": {"on_each_member's_sign": {"agree": 3, "disagree": 0}, "on_each_pair's_order": {"agree": 3, "disagree": 0}, "mean_difference": 0.263, "mean_absolute_difference_as_percent_of_the_mean_size": 17.0, "mean_absolute_difference_in_changes_between_members_as_percent_of_their_mean_size": 11.0}}}, {"quantity": "the saddle's energy from the gas, in eV", "methods_and_checks": ["Plane-wave PAW DFT on slabs in the DFT code, with no zero-point terms. A learned potential proposed the structures, r²SCAN+rVV10 converged them, and any other method is a single point on those. Where 17 saddles from the same search were set against experiments, mostly for small molecules on silicon and metals, r²SCAN+rVV10's energy from the gas was off by 0.38 eV on average (70% of their mean size), and too low in 16. Against seven measured activation energies of eliminations from silanes, halodisilanes and germanes in the gas, r²SCAN+rVV10 with zero-point terms was off by 0.18 eV on average (8%), and missed our mark on the changes between like reactions (0.28 eV off, or about 100% of their mean size). On those molecules ωB97M-V (7%) and CCSD(T) (5%) met our marks. The highest step of one atom's removal didn't predict the measured activation energies of eight whole etches of Si and SiO₂, and missed our mark. Three of those, all by halogens or their atoms, had a stage for which no path to a stable product was found, and the other five were off by 0.8 eV on average (about 80%). RPBE has no dispersion term, so can put a state that dispersion binds, as it does a large adsorbed molecule, far too high. The methods' agreement is therefore also counted without it. A value “on a cluster” is a hybrid's on the slab, corrected to the named method on a cluster that is cut from it, and so isn't independent of that hybrid's."], "members": [{"member": "Cl₃", "r²SCAN+rVV10": 1.92, "CCSD(T) on a cluster": 2.27, "HSE06-D3(BJ)": 2.02, "rev-vdW-DF2": 1.83, "RPBE": 2.31, "ωB97M-V": 2.21}, {"member": "H₂F", "r²SCAN+rVV10": 0.99, "CCSD(T) on a cluster": 1.32, "HSE06-D3(BJ)": 1.09, "rev-vdW-DF2": 0.98, "RPBE": 1.5, "ωB97M-V": 1.22}, {"member": "H₃", "r²SCAN+rVV10": 1.21, "CCSD(T) on a cluster": 1.49, "HSE06-D3(BJ)": 1.25, "rev-vdW-DF2": 1.18, "RPBE": 1.65, "ωB97M-V": 1.4}], "agreement": {"margin": 0.03, "all methods but CCSD(T) on a cluster and RPBE": {"on_each_member's_sign": {"agree": 3, "disagree": 0}, "on_each_pair's_order": {"agree": 3, "disagree": 0}}, "all methods": {"on_each_member's_sign": {"agree": 3, "disagree": 0}, "on_each_pair's_order": {"agree": 3, "disagree": 0}}, "HSE06-D3(BJ) against r²SCAN+rVV10": {"on_each_member's_sign": {"agree": 3, "disagree": 0}, "on_each_pair's_order": {"agree": 3, "disagree": 0}, "mean_difference": 0.08, "mean_absolute_difference_as_percent_of_the_mean_size": 5.8, "mean_absolute_difference_in_changes_between_members_as_percent_of_their_mean_size": 6.5}, "rev-vdW-DF2 against r²SCAN+rVV10": {"on_each_member's_sign": {"agree": 3, "disagree": 0}, "on_each_pair's_order": {"agree": 3, "disagree": 0}, "mean_difference": -0.0433, "mean_absolute_difference_as_percent_of_the_mean_size": 3.2, "mean_absolute_difference_in_changes_between_members_as_percent_of_their_mean_size": 8.6}, "ωB97M-V against r²SCAN+rVV10": {"on_each_member's_sign": {"agree": 3, "disagree": 0}, "on_each_pair's_order": {"agree": 3, "disagree": 0}, "mean_difference": 0.237, "mean_absolute_difference_as_percent_of_the_mean_size": 17.2, "mean_absolute_difference_in_changes_between_members_as_percent_of_their_mean_size": 10.8}, "CCSD(T) on a cluster against r²SCAN+rVV10": {"on_each_member's_sign": {"agree": 3, "disagree": 0}, "on_each_pair's_order": {"agree": 3, "disagree": 0}, "mean_difference": 0.32, "mean_absolute_difference_as_percent_of_the_mean_size": 23.3, "mean_absolute_difference_in_changes_between_members_as_percent_of_their_mean_size": 7.5}, "RPBE against r²SCAN+rVV10": {"on_each_member's_sign": {"agree": 3, "disagree": 0}, "on_each_pair's_order": {"agree": 3, "disagree": 0}, "mean_difference": 0.447, "mean_absolute_difference_as_percent_of_the_mean_size": 32.5, "mean_absolute_difference_in_changes_between_members_as_percent_of_their_mean_size": 12.9}}}, {"quantity": "the adsorption energy, in eV", "methods_and_checks": ["Plane-wave PAW DFT on slabs in the DFT code, with no zero-point terms. A learned potential proposed the structures, r²SCAN+rVV10 converged them, and any other method is a single point on those. Where 17 saddles from the same search were set against experiments, mostly for small molecules on silicon and metals, r²SCAN+rVV10's energy from the gas was off by 0.38 eV on average (70% of their mean size), and too low in 16. Against seven measured activation energies of eliminations from silanes, halodisilanes and germanes in the gas, r²SCAN+rVV10 with zero-point terms was off by 0.18 eV on average (8%), and missed our mark on the changes between like reactions (0.28 eV off, or about 100% of their mean size). On those molecules ωB97M-V (7%) and CCSD(T) (5%) met our marks. The highest step of one atom's removal didn't predict the measured activation energies of eight whole etches of Si and SiO₂, and missed our mark. Three of those, all by halogens or their atoms, had a stage for which no path to a stable product was found, and the other five were off by 0.8 eV on average (about 80%). RPBE has no dispersion term, so can put a state that dispersion binds, as it does a large adsorbed molecule, far too high. The methods' agreement is therefore also counted without it. A value “on a cluster” is a hybrid's on the slab, corrected to the named method on a cluster that is cut from it, and so isn't independent of that hybrid's."], "members": [{"member": "Cl₃", "r²SCAN+rVV10": -0.2, "CCSD(T) on a cluster": -0.2, "HSE06-D3(BJ)": -0.23, "rev-vdW-DF2": -0.19, "RPBE": 0.06, "ωB97M-V": -0.21}, {"member": "H₂F", "r²SCAN+rVV10": -0.21, "CCSD(T) on a cluster": -0.22, "HSE06-D3(BJ)": -0.25, "rev-vdW-DF2": -0.21, "RPBE": 0.01, "ωB97M-V": -0.22}, {"member": "H₃", "r²SCAN+rVV10": -0.13, "CCSD(T) on a cluster": -0.14, "HSE06-D3(BJ)": -0.18, "rev-vdW-DF2": -0.13, "RPBE": 0.06, "ωB97M-V": -0.14}], "agreement": {"margin": 0.03, "all methods but CCSD(T) on a cluster and RPBE": {"on_each_member's_sign": {"agree": 3, "disagree": 0}, "on_each_pair's_order": {"agree": 2, "disagree": 0, "too_close_to_tell": 1}}, "all methods": {"on_each_member's_sign": {"agree": 0, "disagree": 2, "too_close_to_tell": 1}, "on_each_pair's_order": {"agree": 1, "disagree": 0, "too_close_to_tell": 2}}, "HSE06-D3(BJ) against r²SCAN+rVV10": {"on_each_member's_sign": {"agree": 3, "disagree": 0}, "on_each_pair's_order": {"agree": 2, "disagree": 0, "too_close_to_tell": 1}, "mean_difference": -0.04, "mean_absolute_difference_as_percent_of_the_mean_size": 22.2, "mean_absolute_difference_in_changes_between_members_as_percent_of_their_mean_size": 25.0}, "rev-vdW-DF2 against r²SCAN+rVV10": {"on_each_member's_sign": {"agree": 3, "disagree": 0}, "on_each_pair's_order": {"agree": 2, "disagree": 0, "too_close_to_tell": 1}, "mean_difference": 0.00333, "mean_absolute_difference_as_percent_of_the_mean_size": 1.9, "mean_absolute_difference_in_changes_between_members_as_percent_of_their_mean_size": 12.5}, "ωB97M-V against r²SCAN+rVV10": {"on_each_member's_sign": {"agree": 3, "disagree": 0}, "on_each_pair's_order": {"agree": 2, "disagree": 0, "too_close_to_tell": 1}, "mean_difference": -0.01, "mean_absolute_difference_as_percent_of_the_mean_size": 5.6, "mean_absolute_difference_in_changes_between_members_as_percent_of_their_mean_size": 0.0}, "CCSD(T) on a cluster against r²SCAN+rVV10": {"on_each_member's_sign": {"agree": 3, "disagree": 0}, "on_each_pair's_order": {"agree": 2, "disagree": 0, "too_close_to_tell": 1}, "mean_difference": -0.00667, "mean_absolute_difference_as_percent_of_the_mean_size": 3.7, "mean_absolute_difference_in_changes_between_members_as_percent_of_their_mean_size": 12.5}, "RPBE against r²SCAN+rVV10": {"on_each_member's_sign": {"agree": 0, "disagree": 2, "too_close_to_tell": 1}, "on_each_pair's_order": {"agree": 1, "disagree": 0, "too_close_to_tell": 2}, "mean_difference": 0.223, "mean_absolute_difference_as_percent_of_the_mean_size": 124.1, "mean_absolute_difference_in_changes_between_members_as_percent_of_their_mean_size": 87.5}}}, {"quantity": "the reaction energy, in eV", "methods_and_checks": ["Plane-wave PAW DFT on slabs in the DFT code, with no zero-point terms. A learned potential proposed the structures, r²SCAN+rVV10 converged them, and any other method is a single point on those. Where 17 saddles from the same search were set against experiments, mostly for small molecules on silicon and metals, r²SCAN+rVV10's energy from the gas was off by 0.38 eV on average (70% of their mean size), and too low in 16. Against seven measured activation energies of eliminations from silanes, halodisilanes and germanes in the gas, r²SCAN+rVV10 with zero-point terms was off by 0.18 eV on average (8%), and missed our mark on the changes between like reactions (0.28 eV off, or about 100% of their mean size). On those molecules ωB97M-V (7%) and CCSD(T) (5%) met our marks. The highest step of one atom's removal didn't predict the measured activation energies of eight whole etches of Si and SiO₂, and missed our mark. Three of those, all by halogens or their atoms, had a stage for which no path to a stable product was found, and the other five were off by 0.8 eV on average (about 80%). RPBE has no dispersion term, so can put a state that dispersion binds, as it does a large adsorbed molecule, far too high. The methods' agreement is therefore also counted without it. A value “on a cluster” is a hybrid's on the slab, corrected to the named method on a cluster that is cut from it, and so isn't independent of that hybrid's."], "members": [{"member": "Cl₃", "r²SCAN+rVV10": -0.52, "CCSD(T) on a cluster": -0.39, "HSE06-D3(BJ)": -0.19, "rev-vdW-DF2": -0.39, "RPBE": -0.96, "ωB97M-V": -0.44}, {"member": "H₂F", "r²SCAN+rVV10": -0.83, "CCSD(T) on a cluster": -0.79, "HSE06-D3(BJ)": -0.63, "rev-vdW-DF2": -0.73, "RPBE": -0.93, "ωB97M-V": -0.84}, {"member": "H₃", "r²SCAN+rVV10": -0.61, "CCSD(T) on a cluster": -0.57, "HSE06-D3(BJ)": -0.42, "rev-vdW-DF2": -0.53, "RPBE": -0.73, "ωB97M-V": -0.62}], "agreement": {"margin": 0.03, "all methods but CCSD(T) on a cluster and RPBE": {"on_each_member's_sign": {"agree": 3, "disagree": 0}, "on_each_pair's_order": {"agree": 3, "disagree": 0}}, "all methods": {"on_each_member's_sign": {"agree": 3, "disagree": 0}, "on_each_pair's_order": {"agree": 1, "disagree": 1, "too_close_to_tell": 1}}, "HSE06-D3(BJ) against r²SCAN+rVV10": {"on_each_member's_sign": {"agree": 3, "disagree": 0}, "on_each_pair's_order": {"agree": 3, "disagree": 0}, "mean_difference": 0.24, "mean_absolute_difference_as_percent_of_the_mean_size": 36.7, "mean_absolute_difference_in_changes_between_members_as_percent_of_their_mean_size": 45.2}, "rev-vdW-DF2 against r²SCAN+rVV10": {"on_each_member's_sign": {"agree": 3, "disagree": 0}, "on_each_pair's_order": {"agree": 3, "disagree": 0}, "mean_difference": 0.103, "mean_absolute_difference_as_percent_of_the_mean_size": 15.8, "mean_absolute_difference_in_changes_between_members_as_percent_of_their_mean_size": 16.1}, "ωB97M-V against r²SCAN+rVV10": {"on_each_member's_sign": {"agree": 3, "disagree": 0}, "on_each_pair's_order": {"agree": 3, "disagree": 0}, "mean_difference": 0.02, "mean_absolute_difference_as_percent_of_the_mean_size": 5.1, "mean_absolute_difference_in_changes_between_members_as_percent_of_their_mean_size": 29.0}, "CCSD(T) on a cluster against r²SCAN+rVV10": {"on_each_member's_sign": {"agree": 3, "disagree": 0}, "on_each_pair's_order": {"agree": 3, "disagree": 0}, "mean_difference": 0.07, "mean_absolute_difference_as_percent_of_the_mean_size": 10.7, "mean_absolute_difference_in_changes_between_members_as_percent_of_their_mean_size": 29.0}, "RPBE against r²SCAN+rVV10": {"on_each_member's_sign": {"agree": 3, "disagree": 0}, "on_each_pair's_order": {"agree": 1, "disagree": 1, "too_close_to_tell": 1}, "mean_difference": -0.22, "mean_absolute_difference_as_percent_of_the_mean_size": 33.7, "mean_absolute_difference_in_changes_between_members_as_percent_of_their_mean_size": 109.7}}}]}